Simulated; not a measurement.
{"material": "amorphous SiO₂/largely crystalline HfO₂ with an oxide layer of 75% Gd and 25% Sr", "family": "dipole layers between amorphous silica and largely crystalline hafnia", "design": {"dopant": "Sr", "codopant": "Gd", "share": 75}, "added_cations_1e14_per_cm2": {"Gd": 5.44, "Sr": 1.81}, "method": "Learned potentials made this structure. NEP89 quenched the two films, and PET-MAD relaxed them, and then, with every mass set to 25 u, melted the middle of the stack at 5000 K, held it at 3200 K for 4.5 ps, cooled it to 1400 K in 9 ps and then to 100 K, and relaxed it. r²SCAN in VASP at 420 eV (PAW, Γ point, dipole correction) then relaxed it for up to 12 steps, towards 0.12 eV/Å. Atoms tagged 0 stayed where the potentials put them, and those tagged 2 moved as one body. A threshold shift is the vacuum step of a blank, which is the same stack with a layer of HfO₂, less this stack's. The learned potential is poor for open 4f shells, so it melted Y in place of Gd, and only the DFT relaxation tells the two apart. There Gd is trivalent, with its 4f electrons held in the core, so their levels are left out of the gap. Our DFT code has no PAW file of Eu, Gd or Yb with 4f in the core, so VASP calculated these cells. The undoped ones are our DFT code's.", "check_against_measurements": "This method missed its check: for six elements, differences between mean shifts were 0.32 V off, where 0.25 was allowed and predicting no change gives 0.44. That supports a large change's direction, and not its size. The other quantities are unchecked. Measured with Gd alone, in other stacks: about −0.35 V from a cap of unknown dose, though +0.11 V without the gate's silicon overlayer (Caraveo-Frescas et al., Applied Physics Letters, 2012). Measured with Sr alone, in other stacks: the most negative of five caps of unknown dose (Kirsch et al., Applied Physics Letters, 2008), whose shifts were 0.25 to 0.6 V in size (Sivasubramani et al., VLSI Symposium 2007).", "limits": "There is no silicon channel, gate metal or fixed charge, and the layer was put at the interface by hand. The potentials have no explicit long-range electrostatics. PET-MAD's energies favour large dipoles more than r²SCAN's do, so it probably exaggerates differences between layers. The slab's free faces can set its gap. The melt's height is fixed by an assumed volume for each oxide, which the added thickness mostly repeats.", "note": "This is one small glass. Its step scatters from glass to glass by 0.6 to 1.2 V, depending on the layer, so only the mean of many is a prediction. A state's shares are of its weight inside VASP's PAW spheres, and another division would give other shares.", "zero_of_the_shifts": "The blank only adds HfO₂ to HfO₂, which should shift nothing, yet its vacuum step lies 0.26 ± 0.05 V from that of the stack with no layer, for an unknown cause. So the zero of these shifts is unsure by about that much, and those from the blank were mostly more negative than the measured ones.", "threshold_shift_of_all_cells_V": {"mean": -0.618, "standard_error": 0.074, "cells": 128, "mean_from_the_stack_with_no_layer": -0.353}, "r2SCAN": {"vacuum_step_hafnia_less_silica_eV": -1.069, "slab_gap_eV": 4.234, "highest_filled_state_shares": {"O": 0.91, "Si": 0.0, "Hf": 0.04, "Sr": 0.01, "Gd": 0.04}, "lowest_empty_state_shares": {"O": 0.15, "Si": 0.0, "Hf": 0.84, "Sr": 0.0, "Gd": 0.01}, "threshold_shift_V": -0.854, "largest_force_left_eV_per_angstrom": 1.031, "dopants": {"Gd": {"effective_coordination_number": 5.22, "oxygen_bond_angstrom": 2.269, "share_of_its_oxygens_on_Si": 0.39, "share_of_its_oxygens_on_Hf": 0.68}, "Sr": {"effective_coordination_number": 4.34, "oxygen_bond_angstrom": 2.497, "share_of_its_oxygens_on_Si": 0.33, "share_of_its_oxygens_on_Hf": 0.89}}, "Si_O_Si_bridges": 42, "oxygens_on_one_Si": 12, "O_O_bonds": 0}, "structure_from_the_learned_potentials": {"cell_angstrom": [10.5, 10.5, 29.0], "elements": "O O O O O Si O Si O O O O Si O Si O Si O Si O O O O Si O Si Si Si O Si O O O Si O Si Si O Si Si O O Si O O Si O Si O O O O O O O Si Si O O O O Si O O O O O O Si O O Si O O O O Hf O Hf Hf Hf Hf O O O O O O O Hf O O O O O O Hf O Hf Hf O O O O O O Hf O O O O Hf O Hf O O O Hf O Hf O O O O Hf O O O O O Hf Hf Hf O O Hf Hf O O Hf O Hf Hf Hf O Sr O Gd O O Gd O O Sr Gd O O Gd O Gd Gd O O", "tags": "1110100010101001100111111110100100011111110100100011001110100000010000101121112222212122212111212212111121221121212122222211221222121111121121121111111111111111111", "positions_angstrom": [[8.622, 9.222, 9.735], [2.426, 7.723, 9.809], [6.995, 8.186, 11.544], [7.817, 4.798, 7.866], [1.304, 5.408, 10.377], [1.522, 1.25, 6.115], [5.402, 3.393, 7.609], [4.64, 0.647, 6.246], [4.252, 9.334, 12.195], [2.52, 8.545, 5.295], [4.269, 4.564, 9.678], [1.077, 5.396, 6.596], [4.979, 10.338, 9.18], [9.558, 6.74, 7.827], [8.636, 4.002, 6.71], [10.228, 4.05, 12.068], [2.093, 6.662, 11.02], [3.071, 0.876, 6.001], [10.462, 2.067, 8.468], [1.395, 7.47, 12.223], [1.905, 9.126, 16.417], [6.508, 7.03, 13.83], [3.453, 1.235, 12.18], [8.779, 4.638, 11.582], [1.906, 1.088, 16.06], [2.159, 10.224, 15.198], [4.814, 0.329, 11.96], [1.106, 8.886, 6.012], [7.668, 3.544, 11.799], [4.436, 5.568, 5.614], [0.708, 10.421, 5.552], [0.606, 2.937, 9.682], [4.964, 9.688, 5.612], [10.241, 6.297, 6.408], [1.336, 2.779, 5.509], [7.286, 8.377, 9.932], [4.61, 5.012, 11.193], [9.374, 1.07, 9.087], [3.3, 2.801, 12.614], [9.55, 10.45, 10.279], [3.463, 6.046, 11.682], [9.189, 5.024, 10.046], [2.011, 4.146, 6.142], [0.596, 10.053, 10.414], [1.316, 8.785, 7.639], [4.153, 4.334, 8.094], [4.593, 3.718, 12.194], [5.995, 3.208, 6.085], [0.04, 7.7, 5.63], [4.352, 5.691, 7.235], [3.711, 10.495, 14.838], [1.226, 9.797, 13.977], [7.597, 3.036, 5.979], [9.241, 5.176, 5.74], [3.36, 10.003, 9.38], [0.878, 3.932, 10.901], [6.962, 6.747, 12.313], [9.753, 3.099, 7.451], [5.991, 9.073, 9.223], [5.626, 4.54, 5.22], [3.855, 8.33, 7.534], [4.02, 8.399, 5.904], [4.667, 7.1, 5.168], [5.421, 1.825, 5.48], [1.115, 1.322, 7.66], [7.512, 6.895, 9.344], [2.792, 3.655, 7.495], [5.012, 0.698, 7.83], [2.661, 8.774, 8.556], [3.067, 4.83, 5.1], [5.993, 5.768, 11.452], [8.626, 5.834, 8.796], [5.991, 3.281, 18.786], [7.59, 1.247, 17.929], [2.244, 1.993, 23.899], [3.595, 4.056, 19.209], [6.397, 10.0, 17.55], [5.835, 6.207, 20.272], [7.494, 8.39, 23.472], [2.242, 5.804, 22.377], [0.494, 8.392, 23.474], [0.494, 3.14, 23.474], [7.494, 6.917, 22.084], [9.316, 6.614, 20.169], [0.493, 9.642, 21.89], [4.579, 9.25, 17.744], [0.494, 1.669, 22.084], [5.745, 7.245, 23.898], [0.494, 4.392, 21.891], [5.343, 5.187, 18.609], [9.242, 9.684, 23.845], [4.196, 7.585, 15.167], [2.33, 1.242, 20.122], [3.088, 2.968, 14.186], [9.243, 1.993, 23.898], [9.178, 1.108, 20.342], [3.994, 8.39, 23.475], [7.493, 1.668, 22.084], [3.939, 1.969, 15.938], [5.743, 5.804, 22.376], [0.376, 1.138, 18.211], [5.773, 1.108, 20.242], [8.842, 3.689, 19.483], [2.281, 6.137, 16.179], [2.243, 7.244, 23.9], [7.432, 6.16, 18.288], [5.743, 0.555, 22.374], [9.244, 7.243, 23.899], [3.742, 6.485, 18.357], [1.981, 5.945, 20.243], [3.992, 4.39, 21.893], [0.793, 7.421, 19.921], [7.493, 9.641, 21.888], [2.2, 5.1, 18.034], [3.992, 9.64, 21.891], [7.384, 8.986, 18.95], [2.241, 9.685, 23.848], [2.243, 0.555, 22.375], [0.494, 6.918, 22.085], [9.244, 0.556, 22.373], [5.744, 1.994, 23.899], [5.743, 4.436, 23.85], [1.795, 8.925, 19.125], [9.323, 6.329, 16.194], [7.494, 3.14, 23.474], [3.994, 1.668, 22.085], [0.536, 6.512, 18.191], [3.993, 6.917, 22.088], [7.491, 4.391, 21.891], [2.241, 4.435, 23.851], [7.563, 2.135, 19.756], [9.244, 5.804, 22.375], [7.457, 7.356, 19.937], [8.316, 1.886, 14.927], [8.994, 0.478, 11.687], [3.439, 7.843, 16.953], [4.145, 2.223, 19.759], [9.243, 4.434, 23.848], [8.422, 3.922, 16.784], [7.084, 2.518, 16.31], [5.744, 9.686, 23.847], [2.02, 0.198, 18.267], [9.337, 5.227, 18.045], [3.994, 3.14, 23.475], [8.434, 6.037, 12.36], [10.426, 2.43, 16.202], [0.541, 3.937, 18.076], [7.272, 6.714, 15.983], [5.367, 0.726, 10.484], [5.95, 0.579, 13.064], [7.801, 1.71, 12.826], [5.51, 5.61, 16.634], [2.09, 3.326, 11.743], [0.578, 7.311, 14.864], [1.977, 9.586, 11.891], [6.91, 8.878, 15.997], [5.708, 0.92, 16.203], [5.429, 9.117, 14.266], [3.728, 1.403, 17.976], [4.027, 5.074, 15.141], [0.251, 2.542, 19.908], [3.129, 3.763, 16.662], [5.466, 3.284, 15.368]]}, "structure_after_r2SCAN": {"cell_angstrom": [10.5, 10.5, 29.0], "elements": "O O O O O Si O Si O O O O Si O Si O Si O Si O O O O Si O Si Si Si O Si O O O Si O Si Si O Si Si O O Si O O Si O Si O O O O O O O Si Si O O O O Si O O O O O O Si O O Si O O O O Hf O Hf Hf Hf Hf O O O O O O O Hf O O O O O O Hf O Hf Hf O O O O O O Hf O O O O Hf O Hf O O O Hf O Hf O O O O Hf O O O O O Hf Hf Hf O O Hf Hf O O Hf O Hf Hf Hf O Sr O Gd O O Gd O O Sr Gd O O Gd O Gd Gd O O", "tags": "1110100010101001100111111110100100011111110100100011001110100000010000101121112222212122212111212212111121221121212122222211221222121111121121121111111111111111111", "positions_angstrom": [[8.636, 9.149, 9.53], [2.454, 7.689, 9.765], [7.051, 8.221, 11.437], [7.817, 4.798, 7.866], [1.277, 5.438, 10.346], [1.522, 1.25, 6.115], [5.402, 3.393, 7.609], [4.64, 0.647, 6.246], [4.172, 9.269, 12.071], [2.52, 8.545, 5.295], [4.306, 4.577, 9.69], [1.077, 5.396, 6.596], [5.002, 10.302, 9.154], [9.558, 6.74, 7.827], [8.636, 4.002, 6.71], [10.234, 4.129, 12.088], [2.073, 6.692, 10.996], [3.071, 0.876, 6.001], [10.462, 2.067, 8.468], [1.335, 7.512, 12.171], [1.467, 8.686, 15.789], [6.549, 7.297, 13.822], [3.494, 1.229, 11.999], [8.756, 4.674, 11.61], [1.812, 0.77, 16.189], [1.818, 10.096, 15.001], [4.804, 0.226, 11.898], [1.106, 8.886, 6.012], [7.696, 3.527, 11.822], [4.436, 5.568, 5.614], [0.708, 10.421, 5.552], [0.541, 2.948, 9.696], [4.964, 9.688, 5.612], [10.241, 6.297, 6.408], [1.336, 2.779, 5.509], [7.286, 8.35, 9.823], [4.59, 5.039, 11.231], [9.367, 1.052, 9.036], [3.25, 2.738, 12.546], [9.601, 10.327, 10.105], [3.409, 6.049, 11.687], [9.167, 5.052, 10.072], [2.011, 4.146, 6.142], [0.655, 9.956, 10.152], [1.316, 8.785, 7.639], [4.153, 4.334, 8.094], [4.518, 3.753, 12.258], [5.995, 3.208, 6.085], [0.04, 7.7, 5.63], [4.352, 5.691, 7.235], [3.365, 10.338, 14.58], [0.836, 10.194, 13.718], [7.597, 3.036, 5.979], [9.241, 5.176, 5.74], [3.384, 10.0, 9.363], [0.852, 3.971, 10.884], [6.95, 6.863, 12.33], [9.753, 3.099, 7.451], [5.995, 9.027, 9.106], [5.626, 4.54, 5.22], [3.855, 8.33, 7.534], [4.02, 8.399, 5.904], [4.667, 7.1, 5.168], [5.421, 1.825, 5.48], [1.115, 1.322, 7.66], [7.462, 6.844, 9.299], [2.792, 3.655, 7.495], [5.012, 0.698, 7.83], [2.661, 8.774, 8.556], [3.067, 4.83, 5.1], [5.951, 5.818, 11.567], [8.626, 5.834, 8.796], [5.643, 3.296, 19.465], [7.004, 1.271, 17.887], [1.974, 1.749, 23.749], [3.237, 3.865, 19.029], [5.634, 10.131, 17.857], [5.508, 6.122, 20.192], [7.224, 8.146, 23.322], [1.973, 5.56, 22.227], [0.224, 8.148, 23.325], [0.224, 2.896, 23.324], [7.224, 6.673, 21.934], [9.04, 6.584, 20.09], [0.223, 9.398, 21.74], [3.736, 9.354, 17.562], [0.225, 1.425, 21.934], [5.475, 7.001, 23.748], [0.224, 4.148, 21.742], [4.987, 5.017, 18.624], [8.972, 9.44, 23.696], [4.306, 7.318, 15.414], [2.136, 1.009, 20.038], [2.884, 2.747, 14.105], [8.973, 1.749, 23.748], [8.882, 0.92, 20.211], [3.725, 8.146, 23.325], [7.223, 1.424, 21.934], [3.696, 1.778, 15.843], [5.473, 5.56, 22.226], [0.229, 0.88, 18.128], [5.476, 0.744, 20.03], [8.56, 3.502, 19.324], [1.96, 5.941, 15.979], [1.974, 7.0, 23.75], [7.164, 5.966, 18.274], [5.473, 0.311, 22.224], [8.974, 6.999, 23.75], [3.447, 6.3, 18.141], [1.698, 5.744, 20.088], [3.722, 4.146, 21.743], [0.487, 7.196, 19.742], [7.223, 9.397, 21.738], [1.877, 4.875, 17.856], [3.722, 9.396, 21.741], [6.562, 8.833, 19.013], [1.971, 9.441, 23.698], [1.973, 0.311, 22.225], [0.224, 6.674, 21.935], [8.974, 0.312, 22.223], [5.474, 1.75, 23.749], [5.473, 4.192, 23.7], [1.45, 8.665, 18.77], [8.867, 6.139, 16.084], [7.224, 2.896, 23.325], [3.724, 1.424, 21.935], [0.215, 6.257, 18.034], [3.723, 6.673, 21.938], [7.222, 4.147, 21.741], [1.971, 4.191, 23.701], [7.282, 2.032, 19.749], [8.974, 5.56, 22.226], [7.129, 7.213, 19.857], [8.176, 1.523, 14.752], [9.114, 0.276, 11.566], [2.945, 7.649, 16.795], [3.94, 2.159, 19.817], [8.973, 4.19, 23.698], [8.21, 3.561, 16.616], [6.884, 2.216, 16.027], [5.474, 9.442, 23.698], [1.97, 0.028, 18.278], [9.002, 4.989, 17.789], [3.724, 2.896, 23.326], [8.398, 6.067, 12.402], [10.253, 2.095, 16.077], [0.233, 3.718, 17.837], [6.775, 6.765, 16.089], [5.482, 0.638, 10.464], [5.904, 0.478, 13.042], [7.789, 1.517, 12.607], [5.357, 5.119, 16.669], [2.07, 3.312, 11.665], [0.105, 7.004, 14.616], [1.908, 9.682, 11.835], [6.414, 8.907, 16.411], [5.409, 0.647, 15.988], [5.293, 9.246, 14.495], [3.777, 1.349, 17.974], [3.852, 4.87, 15.083], [-0.001, 2.338, 19.723], [2.852, 3.549, 16.53], [5.252, 3.012, 15.211]]}, "run_times": ["melt and quench of 2 cells with the learned potential PET-MAD, 64 runs (163 atoms): 2,127 to 6,183 s each on 4 vCPUs (AMD EPYC, Intel Xeon).", "r²SCAN relaxation in VASP, 128 runs (163 atoms): 764 to 6,133 s each on 16 vCPUs (AMD EPYC, Intel Xeon).", "HSE06 single point in VASP, 4 runs (163 atoms): 1,410 to 1,821 s each on 16 vCPUs (AMD EPYC, Intel Xeon)."]}